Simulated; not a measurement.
{"formula": "C8H4MnO4", "space_group": "P2/c", "property": "electronic permittivity and Born charges", "method": {"name": "HSE06 perturbation theory, with the ions held, on the structure from r²SCAN+rVV10, in its magnetic order", "program": "dft", "known_error": "In our tests of HSE06 on 15 magnetic insulators, beside four in which it gave no value or didn't finish, the electronic permittivity was typically 6% from the measured one, and no crystal's mean error was much over 10%, except in two compounds of Eu, whose values were 20 and 51% too high, but no tested crystal was molecular or hydrogen-bonded or was made of layers or chains."}, "notes": ["The indices and the reflectance, at normal incidence, hold well below the gap and above the vibrations, and the polarisability is by Clausius and Mossotti's relation. A single permittivity is a mean over directions, and the single index and the reflectance follow from the mean electronic permittivity. The principal indices are listed lowest first, and the birefringence is their spread.", "Tensors have x along a and y in the plane of a and b, and a Born tensor is that of the atom at its site's listed position, with a row for each direction of the field. An element's sites are numbered in the structure's order.", "The structure's stability wasn't tested in HSE06.", "The remaining notes are on the crystal's structure and ground state.", "Without a U, the gap in r²SCAN+rVV10 of a compound with moments on an open d shell can be several times too narrow.", "r²SCAN+rVV10 can choose the wrong magnetic order, or give one to a crystal that really has none."], "structure": {"cell": {"a": 4.643, "b": 13.312, "c": 6.166, "beta": 114.97}, "sites": [["Mn", "2e", 0, 0.0548, 0.25], ["H", "4g", 0.2707, 0.492, 0.9076], ["H", "4g", 0.4499, 0.3292, 0.4378], ["C", "4g", 0.1541, 0.4211, 0.8384], ["C", "4g", 0.1568, 0.239, 0.8396], ["C", "4g", 0.3082, 0.3308, 0.9252], ["C", "4g", 0.3441, 0.1477, 0.9603], ["O", "4g", 0.2015, 0.0697, 0.9876], ["O", "4g", 0.3598, 0.1547, 0.4576]], "relaxed_in": "r²SCAN+rVV10", "starting_structure": "a measured one from the Crystallography Open Database"}, "values": {"electronic_permittivity": 3.06, "refractive_index": 1.75, "principal_refractive_indices": [1.529, 1.833, 1.869], "birefringence": 0.34, "reflectance_below_the_gap": 0.074, "electronic_polarisability_Å3_per_formula_unit": 16.8, "electronic_permittivity_tensor": [[3.0, 0, 0.49], [0, 3.49, 0], [0.49, 0, 2.69]], "born_charges_e": [{"site": "Mn", "mean": 2.57, "tensor": [[2.63, 0, 0.27], [0, 2.49, 0], [0.02, 0, 2.57]]}, {"site": "H1", "mean": 0.08, "tensor": [[0.16, -0.04, -0.04], [-0.04, -0.06, -0.01], [-0.04, -0.03, 0.13]]}, {"site": "H2", "mean": 0.1, "tensor": [[0.06, 0.01, -0.1], [0.05, 0.15, 0], [-0.13, 0.01, 0.1]]}, {"site": "C1", "mean": -0.05, "tensor": [[-0.16, 0.1, 0.05], [-0.02, 0.13, -0.03], [0.03, 0.11, -0.13]]}, {"site": "C2", "mean": -0.19, "tensor": [[-0.08, 0.17, -0.11], [0.31, -0.44, 0.26], [-0.06, 0.25, -0.06]]}, {"site": "C3", "mean": -0.12, "tensor": [[-0.03, -0.11, 0.05], [0.1, -0.22, -0.03], [0.08, -0.1, -0.1]]}, {"site": "C4", "mean": 2.09, "tensor": [[2.74, 0.55, 0.73], [0.39, 2.52, -0.68], [0.72, -0.75, 1.01]]}, {"site": "O1", "mean": -1.66, "tensor": [[-1.6, -0.9, 0.12], [-0.68, -2.27, 0.17], [0.08, 0.13, -1.1]]}, {"site": "O2", "mean": -1.53, "tensor": [[-2.41, -0.28, -0.84], [-0.03, -1.06, -0.29], [-0.7, -0.39, -1.13]]}]}, "ground_state": {"method": "r²SCAN+rVV10", "program": "dft", "energy_above_hull_meV_per_atom": 187, "magnetic_order": "antiferromagnetic"}, "notes_on_the_results": {"notes": ["Light that passes straight through the layers has indices of 1.529 and 1.833, which differ by 0.304."]}, "run_times": {"this_property": ["HSE06 single point (68 atoms, 8 k-points, spin-polarised): 72 s on 16 vCPUs (AMD EPYC).", "HSE06 DFPT permittivity and Born charges with their ground state (68 atoms, 8 k-points, further k-points of its own for the field's response, spin-polarised): 7.5 min on 32 vCPUs (AMD EPYC).", "Together these used 4.3 vCPU-hours."]}}